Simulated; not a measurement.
{"formula": "MnCu14Al", "space_group": "Amm2", "property": "orbital make-up of the electronic states", "method": {"name": "r²SCAN, with Löwdin's projections of the states", "program": "our DFT code", "known_error": "In our tests on 61 crystals, our DFT code and VASP agreed within 0.05 eV on a centre and 1 point on a share nine times in ten, but another choice of orbitals often changes a share by 10 to 60% of itself, and typically moves a centre by 0.1 eV, or by 0.3 for an early metal's d and 0.7 for a metal's p."}, "notes": ["Our DFT code projects the states on free atoms' orbitals, made orthogonal by Löwdin's method, and our own script averages over energy, so counts and shares are approximate.", "A shell's centre is the mean energy of the middle 80% of its filled states, over all its element's atoms, and its marks are the means around their 10% and 90% points. Its count includes its share of the bonds, so a formally empty shell has one too.", "Energies are from the Fermi level, and states are counted down to −12 eV, or −17 for Al 3p. A shell may have gaps between its marks, so its centre is a mean and needn't be a level. Weight in a distant band can pull a mark far out, and the centre too.", "Densities of states are of both spins, and are converged to about 5%, except beside narrow peaks and in dips. Those at the Fermi level are averaged over about 0.1 eV, so beside a steep edge they take in its tail.", "The remaining notes are on the crystal's structure and ground state.", "A non-collinear magnetic order, of which none was calculated, may be lower.", "r²SCAN can give a metal moments that are too large, or that the real one lacks, and can choose the wrong order."], "caution": "Some of these results are doubtful; see the notes after them.", "structure": {"cell": {"a": 8.314, "b": 5.179, "c": 8.797}, "sites": [["Mn", "2a", 0, 0, 0], ["Cu", "2b", 0.5, 0, 0.1636], ["Cu", "2b", 0.5, 0, 0.6621], ["Cu", "4c", 0.2495, 0, 0.3319], ["Cu", "4c", 0.2539, 0, 0.8307], ["Cu", "4d", 0, 0.2493, 0.2504], ["Cu", "4e", 0.5, 0.2487, 0.4125], ["Cu", "8f", 0.2542, 0.2496, 0.0823], ["Al", "2a", 0, 0, 0.5033]], "relaxed_in": "r²SCAN", "starting_structure": "a calculated one from the Alexandria database"}, "values": {"filled_shells": {"Mn 3d": {"electrons_per_atom": 5.6, "centre_eV": -3.22, "lower_mark_eV": -5.1, "upper_mark_eV": -1.3}, "Cu 3d": {"electrons_per_atom": 9.8, "centre_eV": -3.11, "lower_mark_eV": -4.6, "upper_mark_eV": -1.9}, "Al 3p": {"electrons_per_atom": 2.9, "centre_eV": -4.05, "lower_mark_eV": -7.1, "upper_mark_eV": -0.6}}, "states_at_the_fermi_level_per_eV_per_atom": 0.37, "mean_states_per_eV_per_atom_in_ranges_from_the_fermi_level": {"−1.5 to 0 eV": 0.38, "−0.3 to 0 eV": 0.35, "0 to 0.3 eV": 0.36, "0 to 1.5 eV": 0.32}, "shares_at_the_fermi_level_percent": {"Cu 3d": 26, "Mn 3d": 13, "Al 3p": 9, "the rest": 51}, "states_at_the_fermi_level_per_eV_per_atom_of_its_element": {"Mn 3d": 0.79, "Cu 3d": 0.11, "Al 3p": 0.56}}, "ground_state": {"method": "r²SCAN", "program": "our DFT code", "energy_above_hull_meV_per_atom": 35, "magnetic_order": "antiferromagnetic"}, "notes_on_the_results": {"notes": ["Within 1.5 eV of the Fermi level the density of states, per eV and atom and averaged over about 0.1 eV, is highest (0.51) at the lower end of that range. Within 1.5 eV of the Fermi level it is lowest (0.28) at +0.90 eV.", "The rest of the states lies in shells that aren't named, such as most elements' outer s, or in no orbital, as between the atoms. At the Fermi level it is so large that the named shells are a poor description. Most metals' empty p shells aren't projected on, so their neighbours' counts and shares take in part of that weight."]}, "run_times": {"this_property": ["Our DFT code, r²SCAN single point with density of states (32 atoms, 7×7×7 k-mesh, 13×13×13 k-mesh for the density of states, spin-polarised): 30 min on 16 vCPUs (Intel Xeon)."]}}